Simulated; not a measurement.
{"formula": "CeAlSi2", "space_group": "P-3m1", "property": "Bader charges", "method": {"name": "r²SCAN, with Bader's analysis of the density", "program": "our DFT code", "known_error": "In our tests on over 100 crystals, our DFT code's and VASP's mean charges of an element differed by 0.01 e in the median, and by about 0.3 e at most, in perchlorates, where our DFT code's match a calculation with all the electrons."}, "notes": ["Sites are numbered by element in the order of the structure's list, and are given only where an element's atoms differ by 0.05 e or more.", "A Bader charge is not an oxidation state: in a salt it's usually smaller, and in an alloy it also counts how the atoms share the space.", "Our own script averages the atoms' charges, and gives any maximum of the density on a bond between two like atoms of a non-metal or metalloid to those atoms.", "Electrons between the atoms, as in an electride, count as an atom's unless the density has a maximum there.", "The remaining notes are on the crystal's structure and ground state.", "r²SCAN leaves the 4f electron of trivalent Ce at the Fermi level, which can make an insulator a metal. A partly filled 4f shell has several states in r²SCAN, and a calculation can end in one that is up to 0.1 eV per atom above the lowest.", "r²SCAN can give a metal moments that are too large, or that the real one lacks, and can choose the wrong order."], "caution": "The crystal's structure or ground state is in some doubt; see the notes after the results.", "values": {"mean_charges_e": {"Ce": 1.38, "Al": 1.83, "Si": -1.61}, "charges_of_unlike_sites_e": {"Si1": -0.76, "Si2": -2.46}, "mean_basin_volumes_Å3": {"Ce": 21.5, "Al": 8.3, "Si": 26.8}}, "structure": {"cell": {"a": 4.146, "c": 11.201}, "sites": [["Ce", "2c", 0, 0, 0.1811], ["Al", "2d", "1/3", "2/3", 0.4169], ["Si", "2d", "1/3", "2/3", 0.0065], ["Si", "2d", "1/3", "2/3", 0.6451]], "relaxed_in": "r²SCAN", "starting_structure": "a calculated one from the Materials Project"}, "ground_state": {"method": "r²SCAN", "program": "our DFT code", "energy_above_hull_meV_per_atom": 0, "magnetic_order": "antiferromagnetic", "kind_of_order_is_decided_in_this_method": false}, "notes_on_the_results": {"notes": ["The remaining notes are on the crystal's structure and ground state.", "The magnetic order is undecided, since the lowest states are too close to rank with confidence.", "A distortion to a lower symmetry strains the crystal by up to 0.3% and shifts atoms by up to 0.01 Å, which is averaged out in the structure that is given."]}, "run_times": {"this_property": ["Our DFT code, r²SCAN single point with Bader charges (16 atoms, 270 k-points, spin-polarised): 7.7 min on 16 vCPUs (AMD EPYC)."]}}